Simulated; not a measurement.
{"step": "CH3CH(CH3)OH* → CH3CH(CH2)OH* + H*", "covered_by": "O*, 10 in the cell, or 9.8 a nm²", "face": "Ru(0001)", "about": "Part of a network of reactions for the thermal atomic layer deposition of Ru on itself. The slab was cut from the crystal at rev-vdW-DF2's lattice (a = 2.711, c = 4.276 Å), and is 6.4 Å thick, with its lowest 50% of atoms held. In rev-vdW-DF2's tests of this slab with Cl, CO and an adatom, a finer k-mesh than the energies' moved an energy of adsorption by up to 0.01 eV (0.5%), a wider cell (where the site was the same) by 0.01 eV (0.6%), and more held layers by 0.07 eV (3.3%), where the percentages are of those energies' mean size.", "method": "Plane-wave PAW DFT in our DFT code. rev-vdW-DF2 made the structures and vibrations, from starts that learned potentials proposed, and r²SCAN+rVV10, optB88-vdW and RPBE are single points on those structures. optB88-vdW is close kin to rev-vdW-DF2, so their agreement shows little. RPBE has no dispersion, so it binds large fragments too weakly, to the slab and to each other. A star marks what is adsorbed. Energies are electronic, with no zero-point energy unless they say so. PET-MAD ran with D3 dispersion. The slab is Ru64, with its lowest 32 atoms held, in a cell of 1.02 nm² by 25 Å, with a dipole correction. Its k-mesh is 2×2 shifted for structures and 3×3 shifted for energies, which are extrapolated from a Gaussian smearing of 0.2 eV. Each energy had a search for lower electronic states. rev-vdW-DF2's also tested for a magnet, and the other methods have spin only where it found one. In a bond or a structure the slab's atoms are marked (s) and the layer's (l), and z is from the slab's highest atom under the layer alone. Atoms count as bonded within 1.22 times the sum of their covalent radii plus 0.1 Å, and hollows of different stacking aren't told apart. Wavenumbers are with the slab held still, so by the reduced mass the stretch of a bond to one of its atoms is too low, by up to about half where that atom is much the lighter. The layer is held still too, so the stretch of a heavy atom's bond to one of its light atoms can be several times too low. The layer's copies are spectators, and whatever the equation names is added to them. Every structure has that same count, which stay whole on the slab but are arranged anew, and its energy is taken against the layer alone, as its own search arranged it, which needn't be the lowest way. What is added can squeeze the spectators into the rest of a small cell, which can cost more than on a wide face at this coverage. Only a metal atom that is added, bare or in a complex, may bond to spectators, and not if one of its ligands is their like. Any other bond to one counts as another species, and so as another step. Whether such a layer would form, or last at a process's temperature, isn't tested here. Each reactant and product is at its lowest found, in a cell of its own with the whole layer.", "the_layer_alone_in_rev-vdW-DF2": {"copies_by_their_bonds": {"O to 3 Ru": 10}}, "search": "The learned potential PET-MAD began 18 scans and 40 guesses with the bonds half made, tried tops in 64 further arrangements of the spectators, and refined the lowest. DFT tried 3 of its lowest paths, and a lower one may exist. Moves between sites, of the spectators too, are taken to be faster than the step.", "known_errors": ["Against 15 barriers of small molecules on Ru, Rh, Ir and NiAl, derived from measurements (three are those of functionals that match molecular beams, one of them RPBE), the mean absolute error was 0.41 eV (46% of the mean size) in rev-vdW-DF2, 0.50 (55%) in r²SCAN+rVV10, 0.35 (39%) in optB88-vdW and 0.16 (18%) in RPBE. On average rev-vdW-DF2 put the 7 from the gas 0.56 eV (77%) too low, the 5 splittings on the surface 0.29 eV (31%) too low and the 3 recombinations 0.28 eV (22%) too high. In rev-vdW-DF2, 29 differences between them of over 0.2 eV (0.87 on average) were 58% off, and 86% had the right sign. So rev-vdW-DF2 missed our pass mark (0.2 eV and 25%, with differences under 50% off and 85% right in sign). RPBE met it. Trends between faces are barely tested. No measured case had a halogen, a precursor or a large ligand, or was on Mo or a silicide.", "That check is of clean faces. Among spectators only two values were checked, water's binding among O on Ru and CO's barrier to burning among O on Rh (with 0.44 of a layer, against the measured 0.5), and the mean absolute error was 0.18 eV (20% of the mean size) in rev-vdW-DF2, 0.33 (37%) in r²SCAN+rVV10, 0.18 (21%) in optB88-vdW and 0.27 (30%) in RPBE. These are too few for a pass.", "A lower arrangement may exist. A fragment that is no step's reactant has seldom had such a start.", "Of 161 random states and tops on covered faces, a search twice as long from another seed found one lower by over 0.1 eV for 29 (18%), by 1.12 eV at most, and only a higher one for 25. It found one for 1 of the 2 that had none.", "In 14 random cases with no spin in the narrower cells, VASP's r²SCAN+rVV10 gave the saddles' heights over their two ends within 0.008 eV of this program's on average (1.0% of their mean size), and 0.04 eV at worst."], "outcome": "The top is a saddle that was converged on DFT's forces, with a negative curvature along its mode. DFT relaxations from its two sides gave the structures before and after it. Those could stop at 0.05 eV/Å, so either may be a shelf and no true minimum.", "top_above_the_reactants_eV": {"covered": {"rev-vdW-DF2": 0.99, "r²SCAN+rVV10": 0.96, "optB88-vdW": 1.1, "RPBE": 1.34, "range": "0.38 eV, 35% of their mean size (0.14 eV without RPBE)"}, "clean": {"rev-vdW-DF2": 0.6, "r²SCAN+rVV10": 0.57, "optB88-vdW": 0.71, "RPBE": 0.86}}, "top_above_the_free_molecule_eV": {"covered": {"rev-vdW-DF2": -0.24, "r²SCAN+rVV10": -0.5, "optB88-vdW": -0.23, "RPBE": 1.1, "range": "1.60 eV, 309% of their mean size (0.27 eV without RPBE)", "signs": "differ, but only by RPBE's"}, "clean": {"rev-vdW-DF2": -0.31, "r²SCAN+rVV10": -0.54, "optB88-vdW": -0.25, "RPBE": 0.84}}, "rise_of_the_top_from_the_clean_face_eV": {"rev-vdW-DF2": 0.07, "r²SCAN+rVV10": 0.03, "optB88-vdW": 0.02, "RPBE": 0.26, "range": "0.24 eV, of values near zero (0.05 eV without RPBE)", "signs": "too near zero to tell"}, "rates": {"about": "By transition-state theory, at kT/h over the highest in free energy of the top and the two sides, with no tunnelling, diffusion or count of equivalent paths. Where two fragments meet, a constant is per site, and is to be multiplied by both coverages. The adsorbate's atoms vibrate harmonically on a rigid slab, with imaginary modes and those under 50 cm⁻¹ raised to that, which understates the entropy of what is loosely bound. They leave out the layer's own vibrations and the entropy of its arrangements. The products apart have no energy here, so no rise to them is counted.", "°C": [200, 300, 400], "forward": {"rev-vdW-DF2_zero_point_change_to_the_top_eV": -0.13, "rev-vdW-DF2_prefactor_over_the_top_at_300_°C_per_s": "3.0e+11", "log10_rate_constant_per_s": {"rev-vdW-DF2": [2.4, 4.0, 5.1], "r²SCAN+rVV10": [2.7, 4.2, 5.3], "optB88-vdW": [1.2, 3.0, 4.2], "RPBE": [-1.4, 0.9, 2.4], "range": [4.1, 3.3, 2.9], "range_without_RPBE": [1.5, 1.2, 1.1]}}, "from_the_gas": {"about": "Of an ideal gas that is trapped at every collision, and then either leaves or takes this step, on 15 sites a nm². It assumes a free way to where the path begins, which may be a ready hole in the layer, so the real chance may be orders of magnitude lower.", "collisions_per_site_and_s_at_10_Pa": [10000.0, 9500.0, 8700.0], "log10_chance_per_collision_if_the_way_in_is_free": {"rev-vdW-DF2": [-1.8, -2.3, -2.6], "r²SCAN+rVV10": [0.0, -0.3, -0.7], "optB88-vdW": [-1.9, -2.4, -2.7], "RPBE": [-16.1, -14.1, -12.7], "range": [16.1, 13.8, 12.0], "range_without_RPBE": [1.9, 2.1, 2.0]}}}, "in_rev-vdW-DF2": {"apart": {"CH3CH(CH3)OH*": "O to 1 Ru", "H*": "H to 3 Ru"}, "along_the_path": {"before": {"eV_against_the_top_on_the_structures_mesh": -0.72, "parting_C1–H2_Å": 1.12, "bonded": "O to 1 Ru"}, "top": {"eV_against_the_top_on_the_structures_mesh": 0.0, "parting_C1–H2_Å": 1.6, "bonded": "C to 1 Ru; H to 2 Ru; O to 1 Ru"}, "after": {"eV_against_the_top_on_the_structures_mesh": -0.13, "parting_C1–H2_Å": 2.1, "bonded": "C to 1 Ru; H to 3 Ru; O to 1 Ru"}}, "at_the_top": {"bonds_to_the_slab_Å": {"C1–Ru(s)": [2.3], "H2–Ru(s)": [1.71, 1.92], "O11–Ru(s)": [2.2]}, "own_bonds_Å": {"C1–C5": 1.52, "C5–C7": 1.52, "C5–O11": 1.49}, "bader_charge_e": -0.01, "bader_charges_e": {"C1": -0.17, "C5": 0.4, "C7": 0.03, "O11": -1.02}, "work_function_eV": {"the_layer_alone": 6.38, "with_it": 5.15}, "wavenumbers_cm-1": "709i 67 103 124 182 205 248 259 381 468 482 551 691 760 799 905 956 1024 1059 1094 1159 1223 1320 1341 1360 1399 1438 1440 1586 2943 2960 2983 3012 3018 3032 3602", "to_the_nearest_spectators_Å": ["H6–O(l) 2.39", "H2–O(l) 2.49", "H6–O(l) 2.59"], "structure_Å": "C1 0.00 0.00 2.20; H2 1.11 -0.16 1.05; H3 -1.03 0.35 2.33; H4 0.68 0.74 2.64; C5 0.16 -1.37 2.82; H6 -0.77 -1.95 2.70; C7 0.57 -1.32 4.28; H8 0.67 -2.33 4.71; H9 -0.20 -0.78 4.86; H10 1.53 -0.78 4.38; O11 1.22 -2.11 2.08; H12 1.33 -3.00 2.46; Ru(s) -0.13 0.17 -0.09; Ru(s) 2.68 0.26 0.04; Ru(s) 1.21 -2.16 -0.12; O(l) -1.41 -3.67 1.16; O(l) 2.59 1.82 1.34; O(l) -2.78 -1.33 1.18"}}, "doubts": ["The barrier to getting through the layer from the gas has no estimate here, and may be what limits this step."], "run_times": ["a search for a fragment's layers with the learned potential PET-MAD (82 atoms): 707 s on 16 vCPUs (AMD EPYC).", "anneals by molecular dynamics, and relaxations with a learned potential, and not DFT (74 atoms): 107 s on one shared H100.", "relaxations with a learned potential, and not DFT (74 atoms): 1 s on one shared H100.", "rev-vdW-DF2 relaxation of a slab in our DFT code, 4 runs (74 atoms): 36 to 42 s each on 16 vCPUs (AMD EPYC).", "rev-vdW-DF2 single point on a slab in our DFT code, with a search for lower electronic states, 4 runs (74 to 86 atoms): 19 to 969 s each on 16 vCPUs (AMD EPYC, Intel Xeon).", "a search for a fragment's poses with the learned potential PET-MAD (76 atoms): 499 s on 16 vCPUs (AMD EPYC).", "a search for a step's saddles with the learned potential PET-MAD, 2 runs (76 to 86 atoms): 491 to 647 s each on 16 vCPUs (AMD EPYC).", "a search for a fragment's poses among spectators with the learned potential PET-MAD (86 atoms): 368 s on 16 vCPUs (AMD EPYC).", "rev-vdW-DF2 search for a saddle and its ends in our DFT code, with the learned potential PET-MAD choosing the steps (86 atoms): 717 s on 16 vCPUs (AMD EPYC).", "r²SCAN+rVV10 single point on a slab in our DFT code, with a search for lower electronic states, 2 runs (74 to 86 atoms): 116 to 210 s each on 16 vCPUs (AMD EPYC).", "optB88-vdW single point on a slab in our DFT code, with a search for lower electronic states, 2 runs (74 to 86 atoms): 38 to 93 s each on 16 vCPUs (AMD EPYC, Intel Xeon).", "RPBE single point on a slab in our DFT code, with a search for lower electronic states, 2 runs (74 to 86 atoms): 33 to 245 s each on 16 vCPUs (AMD EPYC, Intel Xeon).", "rev-vdW-DF2 force constants of an adsorbate by finite differences in our DFT code, 2 runs (86 atoms): 542 to 670 s each on 16 vCPUs (AMD EPYC)."]}